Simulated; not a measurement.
{"formula": "Ba3S4I2", "space_group": "C2/c", "property": "doping limits", "method": {"name": "r²SCAN+rVV10 supercells of the charged native defects, at one k-point, corrected for their size, and set against HSE06's band edges", "program": "VASP 6.6.1, with our DFT code for the band edges and the permittivity, and pydefect 0.10.1 for the correction", "known_error": "Where two crystals' limits differed by 0.75 eV or more, the one with the lower value had reached the higher measured carrier density in 26 of 26 p-type pairs, mostly against three oxides, and 36 of 47 n-type ones, and in wide gaps the limits can be too hopeful by 0.7 eV or more."}, "notes": ["The limits are from vacancies of Ba, S and I; the vacancy of a whole S₂ group; interstitial Ba, S and I; the antisites Ba on S, Ba on I, S on Ba, S on I, I on Ba and I on S. Net charges are in brackets, with any spin. The elements' usual charges are no guide here, so each is taken with its electrons paired at growing charges of both signs, up to one that is too great for it, and beyond 4 only as far as its ions' full charges lead. One that involves only Ba keeps its usual charge, though. Unpaired electrons are tried where one of those states has a level for them. A listed state needn't be the defect's stable one anywhere in the gap, and at a high charge may include carriers that the host traps beside it. A defect that rebuilds its bonds in a way that wasn't calculated may cost less, which would make a limit too hopeful. No group was calculated as an interstitial. The supercell has 54 atoms, and its images lie 10.1 Å apart. There, at one mean-value k-point, away from Γ, VASP relaxed 167 defect structures with PBEsol, and then, with r²SCAN+rVV10, each defect's best at each charge that it held. A relaxation stops, often at its first step in the second functional, once it is predicted to gain under 4 meV more in the first or 8 meV in the second, and that gain is counted. One that runs out of steps may have up to 50 meV left. The size correction (after Kumagai and Oba) uses a static permittivity of 8.4 to 9.7 by axis.", "A limit is the Fermi level at which the first of these native defects costs nothing, and says nothing of whether a dopant dissolves or is shallow. The growth may be as rich in I as the element is at 0 K, and isn't limited by the hot gas.", "The remaining notes are on the crystal's structure and ground state.", "The gap in r²SCAN+rVV10 is typically 20 to 30% too narrow, by our tests."], "caution": "Some of these results are doubtful; see the notes after them.", "values": {"host_band_gap_eV": 3.25, "p_type_limit_above_valence_band_eV": -0.22, "n_type_limit_below_conduction_band_eV": 1.26, "growth_for_these_limits": "the best for each doping", "are_only_lower_bounds": true}, "structure": {"cell": {"a": 14.568, "b": 10.126, "c": 8.216, "beta": 101.91}, "sites": [["Ba", "4e", 0, 0.1776, 0.25], ["Ba", "8f", 0.1725, 0.4114, 0.7408], ["S", "8f", 0.0335, 0.4078, 0.9959], ["S", "8f", 0.2014, 0.2901, 0.4001], ["I", "8f", 0.1328, 0.0983, 0.9239]], "relaxed_in": "r²SCAN+rVV10", "starting_structure": "a calculated one from the Open Quantum Materials Database"}, "ground_state": {"method": "r²SCAN+rVV10", "program": "our DFT code", "energy_above_hull_meV_per_atom": 0, "magnetic_order": "none"}, "notes_on_the_results": {"notes": ["Aligned by the mean electrostatic potential, HSE06's valence-band top lies 0.44 eV below r²SCAN+rVV10's, and its conduction-band bottom 0.33 eV above r²SCAN+rVV10's, whose gap is 2.48 eV with the supercell's settings. These values leave out spin–orbit coupling, which hardly changes the ground state's gap. The chemical potentials are bounded by the crystal's competing phases, calculated in our DFT code with r²SCAN+rVV10 at 0 K. Any lower form of its own formula is ignored.", "p-type limit: −0.22 eV, counted from the valence-band top into the gap, and so inside the band. Only with the Fermi level there would the S₂ vacancy (2+) and interstitial S (2+) cost nothing. In a gap this wide, the error in that edge leaves it open whether p-type doping is hindered. This is in the growth that favours p-type doping most, with chemical potentials, counted from the elements at 0 K, of −4.79 eV for Ba, −0.20 eV for S and −0.75 eV for I, in equilibrium with solid BaI₂ from the Materials Project.", "In that growth, with the Fermi level at the valence-band top, the formation energies, in the order in which the donors would pin it, are 0.43 eV for the S₂ vacancy (2+), 0.43 eV for interstitial S (2+), 0.70 eV for S on Ba (3+, spin 1/2), 0.52 eV for the I vacancy (+), 1.84 eV for interstitial I (3+), 2.51 eV for interstitial I (4+, spin 1/2), 1.94 eV for Ba on I (3+), 1.34 eV for S on Ba (2+), 0.68 eV for I on S (+), 1.47 eV for interstitial Ba (2+), 1.71 eV for Ba on S (2+), 1.03 eV for interstitial S (+, spin 1/2), 1.27 eV for S on Ba (+, spin 1/2), 2.68 eV for Ba on I (2+, spin 1/2), 1.45 eV for interstitial I (+), 2.31 eV for I on Ba (+), 2.38 eV for the S₂ vacancy (+, spin 1/2), 2.67 eV for interstitial Ba (+, spin 1/2), 2.82 eV for Ba on I (+) and 3.16 eV for Ba on S (+, spin 1/2). Where a defect costs more at a greater charge, by these energies it never takes that charge with the Fermi level in the gap. Around the S₂ vacancy (2+), its 2 nearest Ba (at first 2.96 Å away) move about 0.2 Å outwards, counted from where the group's middle was.", "n-type limit: 1.26 eV, counted from the conduction-band bottom into the gap. With the Fermi level there, S on I (−) costs nothing. This is in the growth that favours n-type doping most, with chemical potentials, counted from the elements at 0 K, of −4.59 eV for Ba, −0.30 eV for S and −0.85 eV for I, in equilibrium with solid BaI₂ from the Materials Project and solid BaS from the Materials Project.", "In that growth, with the Fermi level at the conduction-band bottom, the formation energies, in the order in which the acceptors would pin it, are −1.26 eV for S on I (−), −2.32 eV for the Ba vacancy (2−), −3.07 eV for S on I (3−), −1.96 eV for S on I (2−, spin 1/2), −1.89 eV for the S vacancy (2−), −3.76 eV for the S vacancy (4−), −2.61 eV for I on S (3−), −3.37 eV for S on Ba (4−), −2.52 eV for the S vacancy (3−, spin 1/2), −1.62 eV for S on Ba (2−), −2.30 eV for S on Ba (3−, spin 1/2), −3.27 eV for S on Ba (5−, spin 1/2), −1.24 eV for I on S (2−, spin 1/2), −1.76 eV for I on Ba (3−), −1.64 eV for interstitial S (3−, spin 1/2), −1.07 eV for interstitial S (2−), −2.12 eV for interstitial S (4−), −1.31 eV for interstitial I (3−), −0.80 eV for I on Ba (2−, spin 1/2), −1.00 eV for the S₂ vacancy (3−, spin 1/2), −0.28 eV for I on S (−), −0.27 eV for the Ba vacancy (−, spin 1/2), −0.27 eV for interstitial I (2−, spin 1/2), −0.06 eV for the S₂ vacancy (2−), 0.04 eV for interstitial S (−, spin 1/2), 0.08 eV for S on Ba (−, spin 1/2), 0.37 eV for Ba on S (2−), 0.23 eV for the I vacancy (−), 0.38 eV for interstitial I (−), 0.74 eV for I on Ba (−), 2.17 eV for Ba on S (−, spin 1/2) and 2.84 eV for Ba on I (−). Where a defect costs more at a greater charge, by these energies it never takes that charge with the Fermi level in the gap. For the I vacancy (3−), the S₂ vacancy (4−), a lower form of interstitial S (4−), Ba on S (4−), a lower form of Ba on I (−) and Ba on I (3−) there is only a rough estimate from PBEsol, by which each would pin the Fermi level later. S on I (−) has 5 Ba at 3.16 to 3.98 Å and 5 S at 3.63 to 4.30 Å, where I had 5 Ba at 3.52 to 3.88 Å and 5 S at 3.55 to 4.30 Å.", "HSE06 often falls short in a gap this wide. DD-RSH-CAM, a hybrid whose exact exchange follows the crystal's screening in r²SCAN, puts the band edges 4.1 eV apart, by our DFT code and without spin–orbit coupling. With its edges in place of HSE06's, the same defects would give an n-type limit of 1.68 eV. In our tests on four oxides and nitrides, published n-type limits lay within about 0.2 eV of DD-RSH-CAM's, and three p-type ones between the two hybrids'.", "The S vacancy (2+), the S vacancy (+), the I vacancy (3+), the I vacancy (2+), the S₂ vacancy (4+), the S₂ vacancy (3+), interstitial S (4+), interstitial S (3+), interstitial I (2+), Ba on S (4+), Ba on S (3+), S on Ba (4+), S on I (+), I on Ba (3+), I on Ba (2+), I on S (3+) and I on S (2+) are left out, since each doesn't hold that charge here, and takes electrons from the valence band or from distant atoms. Whether a defect holds a charge was tested only in PBEsol or r²SCAN, so a state that is left out might be held with the Fermi level between r²SCAN's band edge and HSE06's. The p-type limit lies beyond r²SCAN's own band edge, so such a state could pin the Fermi level sooner. A hole or an electron in a wide orbital that is made of a band's own states is taken to move with that band's edge from r²SCAN to HSE06. The formation energies above include that change, which is 0.44 eV for interstitial I (4+, spin 1/2).", "A self-trapped hole in the perfect crystal, which isn't counted here, costs nothing with the Fermi level 0.36 eV above the valence-band top, so by this method it pins the Fermi level there first."]}, "run_times": {"this_property": ["Our DFT code, r²SCAN single point (18 atoms, 18 k-points): 14 s on 4 vCPUs (AMD EPYC).", "Our DFT code, r²SCAN single point (18 atoms, 72 k-points): 11 s on 16 vCPUs (AMD EPYC).", "Our DFT code, r²SCAN single point with band energies, 3 runs (18 atoms, 18 k-points): from 10 s (bands at 17 k-points) to 17 s (bands at 68 k-points) on 16 vCPUs (AMD EPYC), summing to 41 s.", "Our DFT code, HSE06 single point with band energies (18 atoms, 18 k-points, bands at 2 k-points): 2.5 min on 32 vCPUs (AMD EPYC).", "Our DFT code, r²SCAN single point with band energies (18 atoms, 36 k-points, bands at 4 k-points): 23 s on 4 vCPUs (AMD EPYC).", "Our DFT code, r²SCAN DFPT Γ-point phonons, permittivity and Born charges with their ground state (18 atoms, 30 k-points, further k-points of its own for the field's response): 71 s on 16 vCPUs (AMD EPYC).", "pydefect, finite-size charge corrections, 219 runs: 2 to 3 s each on 4 vCPUs (AMD EPYC), summing to 9.2 min.", "Our DFT code, r²SCAN DFPT permittivity and Born charges with their ground state (18 atoms, 30 k-points, further k-points of its own for the field's response): 23 s on 16 vCPUs (AMD EPYC).", "Our DFT code, RPA@r²SCAN dielectric matrix at one q-point with its ground state (18 atoms, 1 k-point, 2,474 empty bands, 100 eV screening cutoff): 76 s on 16 vCPUs (AMD EPYC).", "Our DFT code, DD-RSH-CAM single point (18 atoms, 18 k-points): 88 s on 32 vCPUs (AMD EPYC).", "Our DFT code, DD-RSH-CAM's screened stand-in single point with band energies (18 atoms, 18 k-points, bands at 2 k-points): 2.1 min on 32 vCPUs (AMD EPYC).", "Its runs, timed or not, include those on the perfect crystal, and any on an element, but not those behind its hull of competing phases."]}}